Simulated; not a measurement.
{"formula": "SrZn2O3", "space_group": "Immm", "property": "Bader charges", "method": {"name": "r²SCAN, with Bader's analysis of the density", "program": "our DFT code", "known_error": "In our tests on over 100 crystals, our DFT code's and VASP's mean charges of an element differed by 0.01 e in the median, and by about 0.3 e at most, in perchlorates, where our DFT code's match a calculation with all the electrons."}, "notes": ["A Bader charge is not an oxidation state: in a salt it's usually smaller, and in an alloy it also counts how the atoms share the space.", "Our own script averages the atoms' charges, and gives any maximum of the density on a bond between two like atoms of a non-metal or metalloid to those atoms.", "The remaining notes are on the crystal's structure and ground state.", "The gap of an oxide of Zn, Cd, In or tetravalent Sn in r²SCAN is often half the real one."], "values": {"mean_charges_e": {"Sr": 1.6, "Zn": 1.26, "O": -1.38}, "mean_basin_volumes_Å3": {"Sr": 15.9, "Zn": 9.6, "O": 12.9}}, "structure": {"cell": {"a": 3.322, "b": 4.261, "c": 10.431}, "sites": [["Sr", "2a", 0, 0, 0], ["Zn", "4i", 0, 0, 0.3119], ["O", "2c", 0.5, 0.5, 0], ["O", "4j", 0.5, 0, 0.1986]], "relaxed_in": "r²SCAN", "starting_structure": "a calculated one from the Open Quantum Materials Database"}, "ground_state": {"method": "r²SCAN", "program": "our DFT code", "energy_above_hull_meV_per_atom": 33, "magnetic_order": "none"}, "run_times": {"this_property": ["Our DFT code, r²SCAN single point with Bader charges (6 atoms, 540 k-points): 16 s on 4 vCPUs (Intel Xeon)."]}}